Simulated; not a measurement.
{"material": "Ruddlesden–Popper Sr₄Ti₃O₁₀ with 1 Al for Ti and 1 Nb for Ti in 2 formula units, in the lowest arrangement found, stress-free", "wanted": "its permittivity, soft modes and gap, as a capacitor's dielectric", "method": "Plane-wave PAW DFT in VASP 6.6.1 (a patched build, r10), at 0 K and without spin, in a neutral periodic cell, Sr₈Ti₄AlNbO₂₀. It has a cutoff of 600 eV, mostly the GW potentials, a correction for Pulay stress, and 16 k-points, moved a quarter of a step off Γ. The learned potential PET-MAD relaxed all 8 distinct arrangements of the added and missing atoms. It then searched for distortions from 178 shaken starts, and PBEsol relaxed its lowest 3 minima and went on from the lowest. The arrangements had two searches, of which the second and longer favoured symmetric ones, and replaced the first only if PBEsol put it 3 meV per formula unit lower. As the cell repeats, its added Al and Nb atoms form endless sheets of sites under 4 Å apart. Each functional relaxed the atoms and the lattice itself, and went on downhill wherever a vibration at Γ was unstable, alone or with a strain, whose stiffness was taken from the learned potential. So only distortions with this cell's period were tried. Force constants are by central differences: along all 99 directions in PBEsol, and along the soft and polar ones (21 in r²SCAN+rVV10 and 17 in the LDA) in the others, with PBEsol's between the rest. Optical permittivities and Born charges are by perturbation theory, which VASP doesn't have for meta-GGAs. So each permittivity that is labelled r²SCAN+rVV10 has that functional's structure and forces, but PBEsol's optical part and Born charges on that structure. For fields of 1 MV/cm, the atoms are relaxed at fixed strain under the field's forces on their zero-field Born charges, with the symmetry that the field leaves. Gaps are on a finer mesh through Γ. A hybrid's is for the r²SCAN+rVV10 structure, as PBEsol's gap there plus the hybrid's change from it on a coarse mesh. The dielectric-dependent hybrid is PBE0 with its share of exact exchange set to 1 over PBEsol's mean optical permittivity there.", "definitions": "Permittivities are relative and at fixed strain, for one domain with classical ions at 0 K, and have no part from moving walls, hopping defects or carriers. a, b and c are the conventional axes of the ideal Ruddlesden–Popper structure, as this cell deforms them. Where it shears them, values along a, b and c are along the three perpendicular directions that lie nearest to them. A mean is a third of the trace. A numerical range is for every force constant being 0.1 eV/Å² stiffer or softer, and a permittivity is given as over a value where a direction that carries a dipole is too flat to resolve. The permittivity between two fields is the change in electric displacement over the change in field, each applied to the relaxed cell. An axis's soft mode is the lowest transverse vibration that gives at least a tenth of the ions' permittivity along it, or else the one that gives most. Where several give about a tenth, a slight change in the forces can change which that is. A negative frequency is an imaginary one. A polar distortion is one that allows a polarisation which the ions on their ideal sites wouldn't, and may be only a dopant's off-centring. Shifts are from the nearest ideal sites, less the anions' mean shift. Their polarisation has no part from the electrons, and includes that of the atoms that move around a dopant or vacancy, which isn't ferroelectricity. Space groups hold within 0.012 Å, and coordinations are Hoppe's effective ones. A cell's framework is the bonds of the cations on Ti's sites, up to 1.3 times each one's mean length. The cell counts as its phase while it keeps most of the ideal framework's bonds, gains few others, and keeps roughly its shape, so it may be tilted, distorted, or rebuilt around a dopant.", "known_errors": ["Against measurements, where the first method is judged by marks that were set beforehand. In these checks alone, a cell with any polar distortion counts as having a 1/ε of 0, since none of the measured crystals is ferroelectric.", "1/ε of titanates and KTaO₃ at room temperature, in r²SCAN+rVV10, PBEsol and the LDA: 5 values are off by a mean 46%, 61% and 32%, or with signs −43%, −61% and −12% (mark 20%). That misses. Scored again afterwards, with each polar cell's own permittivity: 5 values are off by a mean 36%, 42% and 32%, or with signs −33%, −41% and −12%.", "1/ε of rutile, titanates and BaZrO₃ under 50 K, in r²SCAN+rVV10, PBEsol and the LDA: 6 values are off by a mean 32%, 49% and 31%, or with signs −27%, −49% and −2.7% (mark 20%). That misses.", "1/ε between undoped oxides or their axes, in r²SCAN+rVV10, PBEsol and the LDA: 20 changes are off by 23%, 24% and 26% of their mean size (mark 50%); the sign is right in 20, 20 and 20 of 20 (mark 80%). That passes. Scored again afterwards, with each polar cell's own permittivity: 20 changes are off by 24%, 26% and 26% of their mean size; the sign is right in 20, 19 and 20 of 20.", "1/ε with doping or alloying, in rutile, perovskites and MgO, where Al in rutile has only a sign, in r²SCAN+rVV10, PBEsol and the LDA: 7 changes are off by 132%, 122% and 136% of their mean size (mark 50%); the sign is right in 8, 5 and 7 of 10 (mark 80%). That misses. Scored again afterwards, with each polar cell's own permittivity: 7 changes are off by 62%, 72% and 63% of their mean size; the sign is right in 8, 6 and 7 of 10.", "Whether a crystal, alloy or strained film is ferroelectric when cold, in r²SCAN+rVV10, PBEsol and the LDA: it's right in 17, 15 and 17 of 19 (mark 80%). That passes.", "SrTiO₃'s permittivity between ±1 MV/cm at room temperature, from a fit that is probably extrapolated, and which of two directions in rutile a field lowers more, in r²SCAN+rVV10, PBEsol and the LDA: 1 value is off by 39%, 54% and 17%, or with signs 39%, 54% and 17% (mark 30%); the sign is right in 1, 1 and 1 of 1 (mark 100%). That misses.", "Undoped oxides' soft modes at room temperature, in r²SCAN+rVV10, PBEsol and the LDA: 11 values are off by a mean 17%, 27% and 15%, or with signs −14%, −27% and −9% (mark 15%). That misses.", "Undoped oxides' lattice constants at room temperature, in r²SCAN+rVV10, PBEsol and the LDA: 12 values are off by a mean 0.2%, 0.3% and 1.2%, or with signs −0.2%, −0.3% and −1.2% (mark 0.5%). That passes.", "Undoped oxides' optical permittivity, which for the first method is PBEsol's on its structure, in r²SCAN+rVV10, PBEsol and the LDA: 7 values are off by a mean 15%, 16% and 15%, or with signs 15%, 16% and 15% (mark 10%). That misses.", "Undoped oxides' gaps, mostly optical ones, in HSE06, the dielectric-dependent hybrid, r²SCAN+rVV10, PBEsol and the LDA: 18 values are off by a mean 8%, 6%, 29%, 42% and 40%, or with signs −2.6%, 3.0%, −29%, −42% and −40% (mark 10%); 11 changes are off by 38%, 20%, 38%, 48% and 43% of their mean size (mark 50%); the sign is right in 10, 11, 10, 9 and 10 of 11 (mark 80%). That passes.", "A ferroelectric cell's permittivity is that of one frozen domain. So a dopant or strain that makes it more polar can lower it here, and yet raise it at room temperature, by bringing the Curie point nearer. No such permittivity has a check against measurements.", "A finer k-mesh moved a soft mode's force constant by up to 0.1 eV/Å² in rutile, anatase and SrTiO₃, which is about 3% of a permittivity of 100, and 30% of one of 1,000. Equivalent axes can differ by as much. Four cases were repeated whole on finer meshes, which moved their gaps by under 1%.", "In the first 63 repeats in Quantum ESPRESSO, with other potentials, PBEsol's 1/ε differed by a median 3%. Soft crystals differed more: KTaO₃'s permittivity was about 330 here and 2,500 there, and BaO's 109 and 75.", "A doped cell is one arrangement, and not an average over them. So the arrangement, and the cell's shape, can decide the sign of a change, and of a trend with the share.", "The learned potential slightly favours polar forms. Of the first 135 cells that were searched again from another seed, two ended lower, by 1 and 4 meV per formula unit. "], "doubts": ["Some of these results are doubtful; see the notes after them."], "static_permittivity_along_a_b_c": {"r²SCAN+rVV10": [80.6, 80.6, 26.3], "PBEsol": [101, 101, 28.0], "LDA": [73.2, 73.5, 25.7]}, "mean_static_permittivity": {"r²SCAN+rVV10": 62.5, "PBEsol": 76.4, "LDA": 57.5}, "optical_permittivity_along_a_b_c": {"PBEsol on the r²SCAN+rVV10 structure": [5.3, 5.3, 5.06], "PBEsol": [5.29, 5.29, 5.06], "LDA": [5.3, 5.3, 5.07]}, "along b (the most polarisable axis in PBEsol)": {"static_permittivity's_numerical_range": {"r²SCAN+rVV10": [77.5, 84.0], "PBEsol": [95.3, 106], "LDA": [70.7, 76.5]}, "permittivity_between_fields_of_±1_MV_per_cm": {"r²SCAN+rVV10": 74.5, "PBEsol": 88.5, "LDA": 69.4}, "polarisation_gained_in_each_field_uC_per_cm2": {"r²SCAN+rVV10": [6.51, 6.51], "PBEsol": [7.75, 7.75], "LDA": [6.05, 6.05]}, "energy_stored_in_each_field_J_per_cm3": {"r²SCAN+rVV10": [3.13, 3.13], "PBEsol": [3.65, 3.65], "LDA": [2.93, 2.93]}}, "soft_mode_along_a_b_c_per_cm": {"r²SCAN+rVV10": [138, 138, 179], "PBEsol": [120, 120, 169], "LDA": [135, 136, 180]}, "its_share_of_the_ions'_permittivity": {"r²SCAN+rVV10": [0.33, 0.33, 0.31], "PBEsol": [0.35, 0.35, 0.34], "LDA": [0.6, 0.64, 0.33]}, "the_cell's_lowest_and_highest_optical_vibration_per_cm": {"PBEsol": [-11, 831]}, "gap_eV": {"r²SCAN+rVV10": 2.31, "PBEsol": 1.9, "LDA": 1.91, "HSE06": 3.44, "dielectric-dependent hybrid": 3.65}, "dielectric-dependent_hybrid's_share_of_exact_exchange": 0.192, "space_group": {"r²SCAN+rVV10": "Cmmm", "PBEsol": "Cmmm", "LDA": "C2/m"}, "a_b_c_A": {"r²SCAN+rVV10": [3.886, 3.886, 28.126], "PBEsol": [3.883, 3.883, 28.052], "LDA": [3.846, 3.846, 27.805]}, "angles_deg": {"r²SCAN+rVV10": [90.0, 90.0, 90.0], "PBEsol": [90.0, 90.0, 90.0], "LDA": [90.0, 90.0, 90.0]}, "volume_per_formula_unit_A3": {"r²SCAN+rVV10": 212.36, "PBEsol": 211.5, "LDA": 205.68}, "mean_polar_shift_of_Ti_along_a_b_c_A": {"r²SCAN+rVV10": [0.0, 0.0, 0.0], "PBEsol": [0.0, 0.0, 0.0], "LDA": [0.0, 0.0, 0.0]}, "mean_angle_at_the_anions_that_join_octahedra_deg": {"r²SCAN+rVV10": 179.1, "PBEsol": 179.0, "LDA": 177.2}, "saddles_that_it_left": {"LDA": ["Cmmm, with a vibration of 40i per cm, for a gain of 0.60 meV per formula unit"]}, "what_explains_them_in_r²SCAN+rVV10": {"by_element": {"Sr": {"mean_bond_A": 2.705, "shortest_bond_A": 2.472, "coordination": 10.3, "largest_shift_A": 0.04, "mean_PBEsol_born_charge_along_a_b_c_e": [2.47, 2.47, 2.65]}, "Ti": {"mean_bond_A": 1.949, "shortest_bond_A": 1.912, "coordination": 6.0, "largest_shift_A": 0.1, "mean_PBEsol_born_charge_along_a_b_c_e": [7.07, 7.07, 5.52]}, "Al": {"mean_bond_A": 1.918, "shortest_bond_A": 1.907, "coordination": 6.0, "largest_shift_A": 0.0, "mean_PBEsol_born_charge_along_a_b_c_e": [4.06, 4.06, 3.95]}, "Nb": {"mean_bond_A": 1.975, "shortest_bond_A": 1.968, "coordination": 6.0, "largest_shift_A": 0.0, "mean_PBEsol_born_charge_along_a_b_c_e": [6.24, 6.24, 7.56]}, "O": {"largest_shift_A": 0.07, "mean_PBEsol_born_charge_along_a_b_c_e": [-2.92, -2.92, -2.74]}}, "framework's_bonds": {"ideal": 36, "lost": 0, "new": 0}, "valence_edge": {"over_the_mean_potential_at_the_oxygen_cores_eV": 122.11, "elements'_shares": {"O": 0.99}}, "conduction_edge": {"over_the_mean_potential_at_the_oxygen_cores_eV": 124.42, "elements'_shares": {"Ti": 0.95}}}, "changes": {"from": "Ruddlesden–Popper Sr₄Ti₃O₁₀, stress-free", "1000 over the mean static permittivity": {"r²SCAN+rVV10": 10.6, "PBEsol": 11.1, "LDA": 10.7, "methods_agree_on_the_sign": "yes"}, "the permittivity between fields of ±1 MV/cm along the most polarisable axis": {"r²SCAN+rVV10": -72.5, "PBEsol": -83.5, "LDA": -65.6, "methods_agree_on_the_sign": "yes"}, "the gap, in eV": {"r²SCAN+rVV10": 0.04, "PBEsol": 0.03, "LDA": 0.03, "HSE06": 0.04, "dielectric-dependent hybrid": 0.2, "methods_agree_on_the_sign": "yes"}}, "r²SCAN+rVV10_structure": {"cell_A": [[3.886, 3.886, 0.0], [3.886, -3.886, 0.0], [-1.943, -1.943, -14.063]], "fractional_positions": {"Sr": "0.2021 0.5000 0.4042; 0.0691 0.5000 0.1382; 0.7032 0.0000 0.4064; 0.2968 0.0000 0.5936; 0.5693 0.0000 0.1385; 0.4307 0.0000 0.8615; 0.7979 0.5000 0.5958; 0.9309 0.5000 0.8618", "Ti": "0.3580 0.5000 0.7160; 0.1378 0.0000 0.2756; 0.8622 0.0000 0.7244; 0.6420 0.5000 0.2840", "Al": "0.0000 0.0000 0.0000", "Nb": "0.5000 0.5000 0.0000", "O": "0.1123 0.2511 0.7224; 0.1123 0.7489 0.7224; 0.2900 0.5000 0.5800; 0.4300 0.5000 0.8600; 0.3898 0.2511 0.2776; 0.6102 0.2511 0.7224; 0.2088 0.0000 0.4176; 0.7912 0.0000 0.5824; 0.0690 0.0000 0.1380; 0.9310 0.0000 0.8620; 0.2454 0.2455 0.0000; 0.3898 0.7489 0.2776; 0.6102 0.7489 0.7224; 0.2454 0.7545 0.0000; 0.8877 0.7489 0.2776; 0.8877 0.2511 0.2776; 0.7100 0.5000 0.4200; 0.5700 0.5000 0.1400; 0.7546 0.7545 0.0000; 0.7546 0.2455 0.0000"}}, "notes_on_the_results": {"doubts": ["In PBEsol and the LDA a vibration is so flat that the space group, and the directions of any tilts or polarisation, aren't settled."]}, "run_times": ["a search with the learned potential PET-MAD (34 atoms): 255 s on 16 vCPUs (AMD EPYC).", "a search with the learned potential PET-MAD (34 atoms): 272 s on 32 vCPUs (AMD EPYC).", "PBEsol relaxation in VASP, 4 runs (34 atoms): 439 to 611 s each on 32 vCPUs (AMD EPYC).", "PBEsol forces on displaced atoms in VASP, 3 runs (34 atoms): 1,538 to 1,948 s each on 32 vCPUs (AMD EPYC).", "r²SCAN+rVV10 relaxation in VASP, 2 runs (34 atoms): 779 to 1,667 s each on 32 vCPUs (AMD EPYC, Intel Xeon).", "PBEsol permittivity and Born charges by perturbation theory in VASP, 2 runs (34 atoms): 2,057 to 2,224 s each on 32 vCPUs (AMD EPYC).", "r²SCAN+rVV10 forces on displaced atoms in VASP, 5 runs (34 atoms): 743 to 1,411 s each on 32 vCPUs (AMD EPYC, Intel Xeon).", "r²SCAN+rVV10 relaxation under constant forces in VASP (34 atoms): 1,577 s on 32 vCPUs (AMD EPYC).", "r²SCAN+rVV10 levels on a fine mesh in VASP (34 atoms): 441 s on 32 vCPUs (AMD EPYC).", "PBEsol relaxation under constant forces in VASP (34 atoms): 507 s on 32 vCPUs (AMD EPYC).", "PBEsol levels on a fine mesh in VASP, 2 runs (34 atoms): 290 to 325 s each on 32 vCPUs (AMD EPYC).", "LDA relaxation in VASP, 2 runs (34 atoms): 543 to 906 s each on 32 vCPUs (Intel Xeon).", "LDA forces on displaced atoms in VASP, 6 runs (34 atoms): 283 to 1,901 s each on 32 vCPUs (AMD EPYC, Intel Xeon).", "LDA permittivity and Born charges by perturbation theory in VASP (34 atoms): 2,207 s on 32 vCPUs (Intel Xeon).", "LDA relaxation under constant forces in VASP (34 atoms): 659 s on 32 vCPUs (AMD EPYC).", "LDA levels on a fine mesh in VASP (34 atoms): 183 s on 32 vCPUs (AMD EPYC).", "HSE06 single point in VASP (34 atoms): 1,335 s on 32 vCPUs (AMD EPYC).", "dielectric-dependent hybrid single point in VASP (34 atoms): 2,021 s on 32 vCPUs (AMD EPYC)."]}